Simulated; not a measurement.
{"series": "Ions by the loss of OMe from Si(NMe2)ₙ(OMe), in the gas", "what_changes": "the number of NMe2 ligands, n", "about": "These values are gathered from the members' own records, and the series may have further members that aren't given here. A pair of members is compared in the methods that have both. The methods disagree on it if two put it in opposite orders, each by more than any stated margin, and it's otherwise too close to tell if one is within that margin. Signs are counted likewise. A percentage is null where the mean size is within the margin. Agreement between methods doesn't show that they're right.", "quantities": [{"quantity": "the threshold at 0 K of dissociative attachment, with the electron on what is lost, in eV", "methods_and_checks": ["A threshold is the least energy that an electron has to bring for the parts at rest, with no barrier or resonance calculated, and a negative one means that the step gives out energy. Single points in PySCF, in a triple-zeta basis with diffuse functions (quadruple zeta for CCSD(T)), on ωB97X-D3(BJ) structures, with a shared spin–orbit shift and, unless the value is vertical, zero-point energy. A member may never have been made. Each ion has the lowest form that any start reached. Other isomers weren't searched for, and may lie lower. Thresholds of attachment aren't checked against measurements."], "members": [{"member": "e⁻ + Si(OMe) → Si + OCH3⁻", "ωB97M-V": 3.08, "PBE0-D3(BJ)": 3.0, "r²SCAN-D4": 2.98, "B2GP-PLYP-D3(BJ)": 3.04, "CCSD(T)": 3.0}, {"member": "e⁻ + Si(NMe2)(OMe) → Si(NMe2) + OCH3⁻", "ωB97M-V": 3.14, "PBE0-D3(BJ)": 2.95, "r²SCAN-D4": 2.91, "B2GP-PLYP-D3(BJ)": 3.06, "CCSD(T)": 3.07}, {"member": "e⁻ + Si(NMe2)2(OMe) → Si(NMe2)2 + OCH3⁻", "ωB97M-V": 1.27, "PBE0-D3(BJ)": 1.48, "r²SCAN-D4": 1.56, "B2GP-PLYP-D3(BJ)": 1.44, "CCSD(T)": 1.38}, {"member": "e⁻ + Si(NMe2)3(OMe) → Si(NMe2)3 + OCH3⁻", "ωB97M-V": 3.77, "PBE0-D3(BJ)": 3.49, "r²SCAN-D4": 3.41, "B2GP-PLYP-D3(BJ)": 3.68}], "agreement": {"margin": 0.05, "all methods": {"on_each_member's_sign": {"agree": 4, "disagree": 0}, "on_each_pair's_order": {"agree": 5, "disagree": 1}}, "PBE0-D3(BJ) against ωB97M-V": {"on_each_member's_sign": {"agree": 4, "disagree": 0}, "on_each_pair's_order": {"agree": 5, "disagree": 0, "too_close_to_tell": 1}, "mean_difference": -0.085, "mean_absolute_difference_as_percent_of_the_mean_size": 6.7, "mean_absolute_difference_in_changes_between_members_as_percent_of_their_mean_size": 20.9}, "r²SCAN-D4 against ωB97M-V": {"on_each_member's_sign": {"agree": 4, "disagree": 0}, "on_each_pair's_order": {"agree": 5, "disagree": 1}, "mean_difference": -0.1, "mean_absolute_difference_as_percent_of_the_mean_size": 8.7, "mean_absolute_difference_in_changes_between_members_as_percent_of_their_mean_size": 27.5}, "B2GP-PLYP-D3(BJ) against ωB97M-V": {"on_each_member's_sign": {"agree": 4, "disagree": 0}, "on_each_pair's_order": {"agree": 5, "disagree": 0, "too_close_to_tell": 1}, "mean_difference": -0.01, "mean_absolute_difference_as_percent_of_the_mean_size": 3.4, "mean_absolute_difference_in_changes_between_members_as_percent_of_their_mean_size": 10.8}, "CCSD(T) against ωB97M-V": {"on_each_member's_sign": {"agree": 3, "disagree": 0}, "on_each_pair's_order": {"agree": 3, "disagree": 0}, "mean_difference": -0.0133, "mean_absolute_difference_as_percent_of_the_mean_size": 3.5, "mean_absolute_difference_in_changes_between_members_as_percent_of_their_mean_size": 10.2}}}, {"quantity": "the threshold at 0 K of dissociative ionisation, in eV", "methods_and_checks": ["A threshold is the least energy that an electron has to bring for the parts at rest, with no barrier or resonance calculated, and a negative one means that the step gives out energy. Single points in PySCF, in a triple-zeta basis with diffuse functions (quadruple zeta for CCSD(T)), on ωB97X-D3(BJ) structures, with a shared spin–orbit shift and, unless the value is vertical, zero-point energy. A member may never have been made. Each ion has the lowest form that any start reached. Other isomers weren't searched for, and may lie lower. The check that follows covers only the members that are marked as within it. On 16 measured thresholds of dissociative ionisation (of halomethanes, three hydrides and three carbonyls), ωB97M-V is off by a mean of 0.25 eV (2.1%), which passes the limit of 3% that was set beforehand, as do its trends."], "members": [{"member": "e⁻ + Si(OMe) → Si⁺ + OCH3 + 2 e⁻", "ωB97M-V": 12.44, "PBE0-D3(BJ)": 12.57, "r²SCAN-D4": 12.66, "B2GP-PLYP-D3(BJ)": 12.54, "CCSD(T)": 12.66}, {"member": "e⁻ + Si(NMe2)(OMe) → Si(NMe2)⁺ + OCH3 + 2 e⁻", "ωB97M-V": 10.84, "PBE0-D3(BJ)": 10.86, "r²SCAN-D4": 10.88, "B2GP-PLYP-D3(BJ)": 10.91, "CCSD(T)": 11.02}, {"member": "e⁻ + Si(NMe2)2(OMe) → Si(NMe2)2⁺ + OCH3 + 2 e⁻", "ωB97M-V": 10.29, "PBE0-D3(BJ)": 10.2, "r²SCAN-D4": 10.18, "B2GP-PLYP-D3(BJ)": 10.31, "CCSD(T)": 10.45}, {"member": "e⁻ + Si(NMe2)3(OMe) → Si(NMe2)3⁺ + OCH3 + 2 e⁻", "ωB97M-V": 10.01, "PBE0-D3(BJ)": 9.85, "r²SCAN-D4": 9.81, "B2GP-PLYP-D3(BJ)": 9.98}], "agreement": {"margin": 0.05, "all methods": {"on_each_member's_sign": {"agree": 4, "disagree": 0}, "on_each_pair's_order": {"agree": 6, "disagree": 0}}, "PBE0-D3(BJ) against ωB97M-V": {"on_each_member's_sign": {"agree": 4, "disagree": 0}, "on_each_pair's_order": {"agree": 6, "disagree": 0}, "mean_difference": -0.025, "mean_absolute_difference_as_percent_of_the_mean_size": 0.9, "mean_absolute_difference_in_changes_between_members_as_percent_of_their_mean_size": 12.5}, "r²SCAN-D4 against ωB97M-V": {"on_each_member's_sign": {"agree": 4, "disagree": 0}, "on_each_pair's_order": {"agree": 6, "disagree": 0}, "mean_difference": -0.0125, "mean_absolute_difference_as_percent_of_the_mean_size": 1.3, "mean_absolute_difference_in_changes_between_members_as_percent_of_their_mean_size": 18.0}, "B2GP-PLYP-D3(BJ) against ωB97M-V": {"on_each_member's_sign": {"agree": 4, "disagree": 0}, "on_each_pair's_order": {"agree": 6, "disagree": 0}, "mean_difference": 0.04, "mean_absolute_difference_as_percent_of_the_mean_size": 0.5, "mean_absolute_difference_in_changes_between_members_as_percent_of_their_mean_size": 5.6}, "CCSD(T) against ωB97M-V": {"on_each_member's_sign": {"agree": 3, "disagree": 0}, "on_each_pair's_order": {"agree": 3, "disagree": 0}, "mean_difference": 0.187, "mean_absolute_difference_as_percent_of_the_mean_size": 1.7, "mean_absolute_difference_in_changes_between_members_as_percent_of_their_mean_size": 2.8}}}, {"quantity": "the threshold at 0 K of dissociative attachment, with the electron on what remains, in eV", "methods_and_checks": ["A threshold is the least energy that an electron has to bring for the parts at rest, with no barrier or resonance calculated, and a negative one means that the step gives out energy. Single points in PySCF, in a triple-zeta basis with diffuse functions (quadruple zeta for CCSD(T)), on ωB97X-D3(BJ) structures, with a shared spin–orbit shift and, unless the value is vertical, zero-point energy. A member may never have been made. Each ion has the lowest form that any start reached. Other isomers weren't searched for, and may lie lower. Thresholds of attachment aren't checked against measurements."], "members": [{"member": "e⁻ + Si(OMe) → Si⁻ + OCH3", "ωB97M-V": 3.26, "PBE0-D3(BJ)": 2.93, "r²SCAN-D4": 2.84, "B2GP-PLYP-D3(BJ)": 3.29, "CCSD(T)": 3.14}, {"member": "e⁻ + Si(NMe2)(OMe) → Si(NMe2)⁻ + OCH3", "note": "The singlet of Si(NMe2)⁻ lies too close to its triplet to be sure of its spin.", "ωB97M-V": 4.55, "PBE0-D3(BJ)": 4.09, "r²SCAN-D4": 4.0, "B2GP-PLYP-D3(BJ)": 4.49, "CCSD(T)": 4.48}, {"member": "e⁻ + Si(NMe2)3(OMe) → Si(NMe2)3⁻ + OCH3", "ωB97M-V": 4.11, "PBE0-D3(BJ)": 3.97, "r²SCAN-D4": 3.93, "B2GP-PLYP-D3(BJ)": 4.25}], "agreement": {"margin": 0.05, "all methods": {"on_each_member's_sign": {"agree": 3, "disagree": 0}, "on_each_pair's_order": {"agree": 3, "disagree": 0}}, "PBE0-D3(BJ) against ωB97M-V": {"on_each_member's_sign": {"agree": 3, "disagree": 0}, "on_each_pair's_order": {"agree": 3, "disagree": 0}, "mean_difference": -0.31, "mean_absolute_difference_as_percent_of_the_mean_size": 7.8, "mean_absolute_difference_in_changes_between_members_as_percent_of_their_mean_size": 24.8}, "r²SCAN-D4 against ωB97M-V": {"on_each_member's_sign": {"agree": 3, "disagree": 0}, "on_each_pair's_order": {"agree": 3, "disagree": 0}, "mean_difference": -0.383, "mean_absolute_difference_as_percent_of_the_mean_size": 9.6, "mean_absolute_difference_in_changes_between_members_as_percent_of_their_mean_size": 28.7}, "B2GP-PLYP-D3(BJ) against ωB97M-V": {"on_each_member's_sign": {"agree": 3, "disagree": 0}, "on_each_pair's_order": {"agree": 3, "disagree": 0}, "mean_difference": 0.0367, "mean_absolute_difference_as_percent_of_the_mean_size": 1.9, "mean_absolute_difference_in_changes_between_members_as_percent_of_their_mean_size": 15.5}, "CCSD(T) against ωB97M-V": {"on_each_member's_sign": {"agree": 2, "disagree": 0}, "on_each_pair's_order": {"agree": 1, "disagree": 0}, "mean_difference": -0.095, "mean_absolute_difference_as_percent_of_the_mean_size": 2.4, "mean_absolute_difference_in_changes_between_members_as_percent_of_their_mean_size": 3.9}}}]}